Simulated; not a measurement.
{"formula": "Bi4GeTe6S", "space_group": "P-3m1", "property": "electronic permittivity and Born charges", "method": {"name": "HSE06 perturbation theory, with the ions held, on the structure from r²SCAN+rVV10", "program": "dft", "known_error": "In our tests of HSE06 on 19 crystals without moments, the electronic permittivity was typically 2% from the measured one, and at worst 35% too low."}, "notes": ["The structure's stability wasn't tested in HSE06.", "The remaining notes are on the crystal's structure and ground state.", "Without spin–orbit coupling, the gap in r²SCAN+rVV10 of a compound of Pb, Bi or Po can be far wider than the real one, as it is in PbTe and Bi₂Te₃.", "With spin–orbit coupling a gap in r²SCAN+rVV10 is usually too narrow, so it needn't be nearer the real one than the gap without."], "caution": "Some of these results are doubtful; see the notes after them.", "structure": {"cell": {"a": 4.302, "c": 24.113}, "sites": [["Bi", "2d", "1/3", "2/3", 0.1562], ["Bi", "2d", "1/3", "2/3", 0.4291], ["Ge", "1a", 0, 0, 0], ["Te", "2c", 0, 0, 0.229], ["Te", "2d", "1/3", "2/3", 0.6437], ["Te", "2d", "1/3", "2/3", 0.9312], ["S", "1b", 0, 0, 0.5]], "relaxed_in": "r²SCAN+rVV10", "starting_structure": "a calculated one, made by putting other elements into a structure from the Materials Project or the Crystallography Open Database and relaxing it with the learned potential PET-OMat"}, "values": {"electronic_permittivity": null, "refractive_index": null, "principal_refractive_indices": null, "birefringence": null, "reflectance_below_the_gap": null, "electronic_polarisability_Å3_per_formula_unit": null, "electronic_permittivity_tensor": null, "born_charges_e": null}, "ground_state": {"method": "r²SCAN+rVV10", "program": "dft", "energy_above_hull_meV_per_atom": 18, "magnetic_order": "none"}, "notes_on_the_results": {"notes": ["The numbers that follow are only as calculated, and are too unsure to count as results. The response to a field didn't converge with the k-points of our usual mesh, and no finer one was run.", "Electronic permittivity ε∞, with the ions held: 22.81 in the plane of a and b and 15.85 along c, with a mean of 20.49. Well below the gap and above the vibrations, the mean gives a refractive index of 4.526, and the birefringence is 0.794, with the lower index for a field along c.", "Born charges in e, as means over directions, with their range over an element's sites: Bi +5.46 to +6.21, Ge +6.18, Te −5.75 to −2.50, S −5.90.", "Where the gap without exact exchange is narrow or closed, as it is here, HSE06's electronic permittivity can be far off.", "Spin–orbit coupling closes the gap in r²SCAN+rVV10, so these values, which leave it out, may be far off."]}, "run_times": {"this_property": ["HSE06 single point (12 atoms, 25 k-points): 31 s on 16 vCPUs (Intel Xeon).", "HSE06 DFPT permittivity and Born charges with their ground state (12 atoms, 25 k-points): 6.4 min on 32 vCPUs (Intel Xeon).", "Together these used 3.6 vCPU-hours."]}}